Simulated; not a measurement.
{"material": "amorphous SiO₂/largely crystalline HfO₂ with an oxide layer of 75% Ag and 25% Mo", "family": "dipole layers between amorphous silica and largely crystalline hafnia", "design": {"dopant": "Mo", "codopant": "Ag", "share": 75}, "added_cations_1e14_per_cm2": {"Ag": 5.44, "Mo": 1.81}, "method": "Learned potentials made this structure. NEP89 quenched the two films, and PET-MAD relaxed them, and then, with every mass set to 25 u, melted the middle of the stack at 5000 K, held it at 3200 K for 4.5 ps, cooled it to 1400 K in 9 ps and then to 100 K, and relaxed it. r²SCAN at 500 eV (PAW, Γ point, dipole correction) then relaxed it for up to 12 steps, towards 0.12 eV/Å. Atoms tagged 0 stayed where the potentials put them, and those tagged 2 moved as one body. The undoped stacks' and crystalline oxides' values were calculated beforehand in the DFT code, with the same PAW files. A threshold shift is the vacuum step of a blank, which is the same stack with a layer of HfO₂, less this stack's.", "check_against_measurements": "This method missed its check: for six elements, differences between mean shifts were 0.32 V off, where 0.25 was allowed and predicting no change gives 0.44. That supports a large change's direction, and not its size. The other quantities are unchecked. No measured shift was compared for Ag. No measured shift was compared for Mo.", "limits": "There is no silicon channel, gate metal or fixed charge, and the layer was put at the interface by hand. The potentials have no explicit long-range electrostatics. PET-MAD's energies favour large dipoles more than r²SCAN's do, so it probably exaggerates differences between layers. The slab's free faces can set its gap. The melt's height is fixed by an assumed volume for each oxide, which the added thickness mostly repeats.", "note": "This is one small glass. Its step scatters from glass to glass by 0.6 to 1.2 V, depending on the layer, so only the mean of many is a prediction. A state's shares are as the DFT code divides it among the atoms, and another division would give other shares.", "zero_of_the_shifts": "The blank only adds HfO₂ to HfO₂, which should shift nothing, yet its vacuum step lies 0.26 ± 0.05 V from that of the stack with no layer, for an unknown cause. So the zero of these shifts is unsure by about that much, and those from the blank were mostly more negative than the measured ones.", "threshold_shift_of_all_cells_V": {"mean": -0.892, "standard_error": 0.084, "cells": 124, "mean_from_the_stack_with_no_layer": -0.617}, "r2SCAN": {"vacuum_step_hafnia_less_silica_eV": -0.948, "slab_gap_eV": 1.343, "highest_filled_state_shares": {"Si": 0.02, "O": 0.42, "Hf": 0.0, "Ag": 0.56, "Mo": 0.0}, "lowest_empty_state_shares": {"Si": 0.01, "O": 0.37, "Hf": 0.03, "Ag": 0.02, "Mo": 0.57}, "threshold_shift_V": 0.552, "largest_force_left_eV_per_angstrom": 0.115, "dopants": {"Ag": {"effective_coordination_number": 3.53, "oxygen_bond_angstrom": 2.329, "share_of_its_oxygens_on_Si": 0.72, "share_of_its_oxygens_on_Hf": 0.39}, "Mo": {"effective_coordination_number": 3.95, "oxygen_bond_angstrom": 1.792, "share_of_its_oxygens_on_Si": 0.22, "share_of_its_oxygens_on_Hf": 0.67}}, "Si_O_Si_bridges": 42, "oxygens_on_one_Si": 13, "O_O_bonds": 0}, "structure_from_the_learned_potentials": {"cell_angstrom": [10.5, 10.5, 30.0], "elements": "Si O O Si Si Si Si O O Si Si O Si O O O O O O Si O O Si O O O O Si O Si O Si O O O O O O Si O O O Si O Si O Si Si O Si O Si Si O O Si O O O O O O O Si O Si O O O O O O O O O O Hf O O O O O O Hf Hf O Hf Hf Hf Hf O Hf O O Hf Hf Hf O O O O O O Hf Hf O O O O O O O Hf O O Hf O O O O O Hf O Hf O O O O O O O Hf O Hf O Hf Hf O O O Hf O Hf Hf Ag O O O O O Ag Ag Mo Ag O Ag O Mo O O Ag", "tags": "11100111110010101000110110011010100010101011100001110010100110110111010111121121121111111211121121112122112111212211122121112212122112112111221111111111111111111", "positions_angstrom": [[0.033, 1.179, 12.652], [4.588, 4.588, 10.598], [1.264, 7.257, 13.015], [3.596, 3.694, 6.579], [5.059, 10.08, 8.399], [7.648, 5.818, 13.518], [1.707, 7.541, 11.475], [9.909, 10.459, 9.654], [10.03, 4.873, 11.402], [9.793, 9.432, 10.891], [6.963, 6.134, 8.166], [6.933, 4.547, 8.457], [2.591, 8.622, 16.484], [4.485, 0.013, 5.188], [8.711, 6.775, 14.342], [4.47, 0.942, 7.703], [1.437, 1.264, 11.863], [0.477, 1.61, 7.846], [4.698, 9.013, 7.251], [1.615, 8.083, 7.038], [3.306, 2.671, 13.058], [10.348, 5.802, 9.249], [4.222, 6.594, 6.532], [7.822, 3.606, 10.765], [7.384, 6.456, 12.07], [10.227, 4.294, 7.188], [6.672, 10.283, 8.565], [4.429, 9.26, 11.325], [6.624, 9.014, 15.26], [5.058, 1.201, 6.186], [1.656, 3.894, 11.501], [3.952, 9.093, 5.787], [9.835, 10.259, 12.296], [4.401, 7.62, 5.251], [2.312, 8.982, 5.829], [0.42, 6.954, 6.965], [3.161, 8.246, 11.514], [8.428, 6.353, 7.464], [4.376, 3.304, 9.663], [5.656, 6.439, 7.274], [4.666, 4.071, 15.623], [4.059, 3.789, 8.126], [2.477, 2.533, 11.645], [3.355, 2.218, 10.325], [7.164, 3.222, 9.349], [4.502, 2.638, 5.735], [7.608, 0.792, 7.666], [0.862, 3.185, 7.663], [8.03, 2.126, 8.538], [7.126, 7.634, 10.982], [0.262, 1.294, 14.269], [0.842, 4.862, 10.31], [9.959, 5.845, 7.704], [2.048, 3.235, 6.563], [8.407, 8.605, 10.901], [10.395, 0.1, 8.1], [6.821, 7.015, 9.52], [1.39, 3.783, 9.09], [3.802, 5.15, 5.93], [4.342, 9.676, 9.754], [5.804, 8.392, 11.498], [8.996, 0.065, 7.237], [9.521, 2.349, 12.248], [5.596, 8.408, 16.37], [0.916, 9.347, 7.839], [8.966, 3.804, 11.869], [5.773, 2.471, 9.607], [6.33, 5.575, 14.412], [6.688, 1.162, 6.35], [1.848, 6.184, 10.639], [2.917, 7.122, 7.447], [7.283, 4.052, 16.849], [3.897, 10.354, 20.536], [1.606, 3.602, 20.217], [5.832, 9.306, 17.691], [6.776, 0.269, 24.812], [3.427, 3.641, 18.79], [8.328, 4.348, 13.298], [8.705, 6.045, 23.171], [7.677, 6.172, 18.989], [2.372, 2.151, 18.136], [9.97, 4.005, 22.43], [2.434, 5.247, 17.979], [8.266, 8.064, 16.042], [0.299, 6.998, 14.627], [8.976, 1.012, 16.703], [5.556, 9.41, 19.773], [5.909, 5.87, 19.919], [0.263, 2.444, 21.258], [5.303, 5.845, 23.681], [6.176, 6.17, 21.894], [5.626, 2.328, 21.846], [3.818, 5.299, 20.191], [3.616, 9.436, 23.639], [2.796, 6.98, 19.301], [10.357, 5.88, 21.89], [7.642, 7.623, 22.465], [9.865, 3.939, 17.604], [4.429, 10.479, 12.32], [1.6, 7.394, 16.126], [6.688, 4.846, 24.655], [8.537, 9.002, 17.797], [0.408, 7.546, 22.935], [5.536, 9.888, 23.621], [9.266, 7.558, 19.088], [6.89, 8.388, 20.709], [7.449, 2.712, 22.722], [2.687, 7.863, 21.004], [5.089, 5.233, 17.971], [6.671, 3.937, 20.131], [2.027, 2.508, 22.556], [9.27, 2.204, 19.766], [2.78, 0.58, 22.384], [6.101, 7.916, 23.791], [6.848, 0.651, 18.957], [0.101, 0.172, 15.896], [4.12, 2.65, 20.54], [6.421, 0.301, 22.004], [4.661, 4.132, 22.658], [9.699, 9.561, 19.96], [3.549, 6.577, 24.183], [2.912, 4.088, 21.725], [2.642, 8.767, 18.117], [9.044, 0.458, 18.642], [8.584, 9.302, 23.082], [9.928, 0.837, 22.526], [1.422, 0.801, 20.646], [8.94, 2.432, 24.761], [0.585, 5.148, 15.292], [1.876, 5.671, 22.149], [4.496, 1.323, 23.208], [8.454, 4.106, 19.07], [9.91, 8.93, 15.198], [8.218, 0.961, 23.642], [4.786, 7.582, 19.338], [10.214, 9.348, 21.928], [8.342, 4.088, 23.856], [9.474, 6.73, 16.976], [0.705, 6.982, 18.934], [4.032, 0.396, 17.644], [2.499, 7.704, 22.939], [1.494, 9.635, 22.687], [2.313, 0.351, 18.899], [0.548, 5.443, 17.327], [5.865, 0.172, 13.865], [0.522, 0.146, 17.936], [6.173, 1.195, 15.885], [9.728, 5.138, 20.075], [9.274, 7.485, 21.12], [6.406, 6.986, 16.583], [4.856, 4.395, 12.809], [3.996, 6.448, 9.6], [5.893, 5.006, 16.348], [9.124, 3.159, 15.444], [5.138, 2.702, 17.976], [1.999, 3.966, 14.19], [0.572, 8.467, 10.822], [5.652, 1.08, 17.516], [2.065, 9.968, 15.767], [4.071, 8.213, 15.928], [3.091, 0.602, 14.076]]}, "structure_after_r2SCAN": {"cell_angstrom": [10.5, 10.5, 30.0], "elements": "Si O O Si Si Si Si O O Si Si O Si O O O O O O Si O O Si O O O O Si O Si O Si O O O O O O Si O O O Si O Si O Si Si O Si O Si Si O O Si O O O O O O O Si O Si O O O O O O O O O O Hf O O O O O O Hf Hf O Hf Hf Hf Hf O Hf O O Hf Hf Hf O O O O O O Hf Hf O O O O O O O Hf O O Hf O O O O O Hf O Hf O O O O O O O Hf O Hf O Hf Hf O O O Hf O Hf Hf Ag O O O O O Ag Ag Mo Ag O Ag O Mo O O Ag", "tags": "11100111110010101000110110011010100010101011100001110010100110110111010111121121121111111211121121112122112111212211122121112212122112112111221111111111111111111", "positions_angstrom": [[0.019, 1.165, 12.614], [4.568, 4.599, 10.577], [1.347, 7.25, 12.998], [3.596, 3.694, 6.579], [5.059, 10.08, 8.399], [7.607, 5.743, 13.472], [1.83, 7.516, 11.465], [9.92, 10.427, 9.654], [10.04, 4.86, 11.406], [9.905, 9.383, 10.88], [6.963, 6.134, 8.166], [6.933, 4.547, 8.457], [2.47, 8.558, 16.41], [4.485, 0.013, 5.188], [8.657, 6.728, 14.268], [4.47, 0.942, 7.703], [1.445, 1.257, 11.878], [0.477, 1.61, 7.846], [4.698, 9.013, 7.251], [1.615, 8.083, 7.038], [3.318, 2.653, 13.066], [10.343, 5.798, 9.253], [4.222, 6.594, 6.532], [7.811, 3.631, 10.74], [7.31, 6.395, 12.037], [10.227, 4.294, 7.188], [6.672, 10.283, 8.565], [4.509, 9.234, 11.325], [6.504, 8.936, 15.196], [5.058, 1.201, 6.186], [1.664, 3.888, 11.505], [3.952, 9.093, 5.787], [9.869, 10.214, 12.285], [4.401, 7.62, 5.251], [2.312, 8.982, 5.829], [0.42, 6.954, 6.965], [3.347, 8.085, 11.504], [8.428, 6.353, 7.464], [4.366, 3.302, 9.661], [5.656, 6.439, 7.274], [4.546, 4.041, 15.559], [4.059, 3.789, 8.126], [2.485, 2.527, 11.659], [3.354, 2.216, 10.332], [7.153, 3.219, 9.337], [4.502, 2.638, 5.735], [7.608, 0.792, 7.666], [0.862, 3.185, 7.663], [8.03, 2.126, 8.538], [7.204, 7.618, 10.968], [0.164, 1.319, 14.236], [0.85, 4.858, 10.305], [9.959, 5.845, 7.704], [2.048, 3.235, 6.563], [8.602, 8.422, 10.905], [10.395, 0.1, 8.1], [6.832, 7.029, 9.51], [1.39, 3.783, 9.09], [3.802, 5.15, 5.93], [4.357, 9.66, 9.76], [5.982, 8.533, 11.477], [8.996, 0.065, 7.237], [9.497, 2.293, 12.131], [5.462, 8.339, 16.292], [0.916, 9.347, 7.839], [8.97, 3.775, 11.826], [5.766, 2.472, 9.613], [6.31, 5.473, 14.384], [6.688, 1.162, 6.35], [1.867, 6.165, 10.613], [2.917, 7.122, 7.447], [7.148, 3.97, 16.848], [3.746, 10.25, 20.414], [1.412, 3.486, 20.147], [5.64, 9.248, 17.619], [6.591, 0.137, 24.728], [3.312, 3.567, 18.7], [8.32, 4.288, 13.259], [8.521, 5.913, 23.088], [7.522, 6.086, 18.91], [2.24, 2.081, 18.062], [9.785, 3.873, 22.347], [2.286, 5.16, 17.9], [8.164, 8.011, 15.937], [0.244, 6.968, 14.518], [8.836, 0.91, 16.617], [5.422, 9.32, 19.705], [5.764, 5.802, 19.837], [0.082, 2.318, 21.168], [5.119, 5.713, 23.598], [5.995, 6.042, 21.822], [5.43, 2.228, 21.77], [3.656, 5.189, 20.12], [3.432, 9.305, 23.556], [2.647, 6.88, 19.217], [10.173, 5.75, 21.803], [7.458, 7.491, 22.382], [9.734, 3.876, 17.503], [4.352, 10.423, 12.345], [1.474, 7.326, 16.081], [6.504, 4.715, 24.572], [8.354, 8.916, 17.722], [0.224, 7.414, 22.852], [5.351, 9.756, 23.538], [9.104, 7.465, 18.999], [6.719, 8.224, 20.613], [7.265, 2.58, 22.638], [2.568, 7.731, 20.94], [4.941, 5.135, 17.919], [6.514, 3.862, 20.034], [1.843, 2.376, 22.473], [9.101, 2.107, 19.663], [2.596, 0.448, 22.301], [5.917, 7.784, 23.708], [6.673, 0.552, 18.891], [-0.012, 0.132, 15.817], [3.94, 2.536, 20.457], [6.237, 0.169, 21.921], [4.477, 4.0, 22.575], [9.532, 9.458, 19.879], [3.365, 6.445, 24.1], [2.721, 3.961, 21.638], [2.512, 8.705, 18.043], [8.888, 0.35, 18.547], [8.4, 9.171, 22.999], [9.744, 0.705, 22.443], [1.269, 0.682, 20.557], [8.756, 2.3, 24.678], [0.483, 5.123, 15.192], [1.692, 5.539, 22.066], [4.312, 1.191, 23.124], [8.295, 4.012, 18.962], [9.818, 8.87, 15.144], [8.034, 0.829, 23.559], [4.626, 7.494, 19.244], [10.032, 9.217, 21.849], [8.158, 3.956, 23.773], [9.307, 6.656, 16.936], [0.562, 6.912, 18.866], [3.838, 0.352, 17.396], [2.315, 7.572, 22.856], [1.31, 9.503, 22.604], [2.179, 0.279, 18.802], [0.404, 5.387, 17.232], [5.75, 0.35, 13.862], [0.378, 0.07, 17.859], [6.121, 1.169, 15.836], [9.568, 5.042, 19.974], [9.096, 7.368, 21.042], [6.249, 6.911, 16.532], [4.828, 4.46, 12.748], [4.041, 6.463, 9.552], [5.779, 4.948, 16.306], [8.966, 3.103, 15.376], [4.994, 2.596, 17.931], [2.019, 3.96, 14.218], [0.779, 8.55, 10.821], [5.486, 0.978, 17.423], [1.926, 9.889, 15.68], [3.939, 8.144, 15.835], [3.003, 0.659, 14.133]]}, "run_times": ["melt and quench of 2 cells with the learned potential PET-MAD, 64 runs (161 atoms): 1,907 to 6,423 s each on 4 vCPUs (AMD EPYC, Intel Xeon).", "r²SCAN relaxation, 124 runs (161 atoms): 119 to 1,151 s each on 16 vCPUs (AMD EPYC, Intel Xeon).", "HSE06 single point, 4 runs (161 atoms): 482 to 932 s each on 16 vCPUs (AMD EPYC, Intel Xeon)."]}